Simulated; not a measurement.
{"formula": "Y4As3Se", "space_group": "I4/mmm", "property": "Bader charges", "method": {"name": "r²SCAN, with Bader's analysis of the density", "program": "our DFT code", "known_error": "In our tests on over 100 crystals, our DFT code's and VASP's mean charges of an element differed by 0.01 e in the median, and by about 0.3 e at most, in perchlorates, where our DFT code's match a calculation with all the electrons."}, "notes": ["A Bader charge is not an oxidation state: in a salt it's usually smaller, and in an alloy it also counts how the atoms share the space.", "Our own script averages the atoms' charges, and gives any maximum of the density on a bond between two like atoms of a non-metal or metalloid to those atoms.", "Electrons between the atoms, as in an electride, count as an atom's unless the density has a maximum there."], "values": {"mean_charges_e": {"Y": 1.81, "As": -1.9, "Se": -1.52}, "mean_basin_volumes_Å3": {"Y": 15.7, "As": 33.8, "Se": 31.7}}, "structure": {"cell": {"a": 5.805, "c": 11.609}, "sites": [["Y", "4c", 0, 0.5, 0], ["Y", "4e", 0, 0, 0.2453], ["As", "2a", 0, 0, 0], ["As", "4d", 0, 0.5, 0.25], ["Se", "2b", 0, 0, 0.5]], "relaxed_in": "r²SCAN", "starting_structure": "a calculated one from the Alexandria database"}, "ground_state": {"method": "r²SCAN", "program": "our DFT code", "energy_above_hull_meV_per_atom": 1, "magnetic_order": "none"}, "run_times": {"this_property": ["Our DFT code, r²SCAN single point with Bader charges (8 atoms, 432 k-points): 20 s on 4 vCPUs (AMD EPYC)."]}}